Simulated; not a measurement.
{"formula": "SrSi", "space_group": "Pnma", "property": "orbital make-up of the electronic states", "method": {"name": "r²SCAN, with Löwdin's projections of the states", "program": "our DFT code", "known_error": "In our tests on 61 crystals, our DFT code and VASP agreed within 0.05 eV on a centre and 1 point on a share nine times in ten, but another choice of orbitals often changes a share by 10 to 60% of itself, and typically moves a centre by 0.1 eV, or by 0.3 for an early metal's d and 0.7 for a metal's p."}, "notes": ["Our DFT code projects the states on free atoms' orbitals, made orthogonal by Löwdin's method, and our own script averages over energy, so counts and shares are approximate.", "A shell's centre is the mean energy of the middle 80% of its filled states, over all its element's atoms, and its marks are the means around their 10% and 90% points. Its count includes its share of the bonds, so a formally empty shell has one too.", "Energies are from the Fermi level, and states are counted down to −17 eV. A shell may have gaps between its marks, so its centre is a mean and needn't be a level. Weight in a distant band can pull a mark far out, and the centre too.", "Densities of states are of both spins, and are converged to about 5%, except beside narrow peaks and in dips. Those at the Fermi level are averaged over about 0.1 eV, so beside a steep edge they take in its tail.", "The rest of the states lies in shells that aren't named, such as most elements' outer s, or in no orbital, as between the atoms. Most metals' empty p shells aren't projected on, so their neighbours' counts and shares take in part of that weight.", "The empty d shell of Sr is projected on for the shares, and not for the counts.", "The d shell of Sr is wide enough to take in part of the neighbours' states, so its weight at the Fermi level can be too high."], "values": {"filled_shells": {"Si 3p": {"electrons_per_atom": 3.6, "centre_eV": -2.57, "lower_mark_eV": -5.9, "upper_mark_eV": -0.9}}, "states_at_the_fermi_level_per_eV_per_atom": 0.21, "mean_states_per_eV_per_atom_in_ranges_from_the_fermi_level": {"−1.5 to 0 eV": 0.37, "−0.3 to 0 eV": 0.19, "0 to 0.3 eV": 0.35, "0 to 1.5 eV": 0.59}, "shares_at_the_fermi_level_percent": {"Sr 4d": 60, "Si 3p": 25, "the rest": 15}, "states_at_the_fermi_level_per_eV_per_atom_of_its_element": {"Sr 4d": 0.25, "Si 3p": 0.1}}, "structure": {"cell": {"a": 8.908, "b": 4.047, "c": 6.119}, "sites": [["Sr", "4c", 0.181, 0.25, 0.1085], ["Si", "4c", 0.0323, 0.25, 0.6066]], "relaxed_in": "r²SCAN", "starting_structure": "a calculated one from the Alexandria database"}, "ground_state": {"method": "r²SCAN", "program": "our DFT code", "energy_above_hull_meV_per_atom": 9, "magnetic_order": "none"}, "notes_on_the_results": {"notes": ["Within 1.5 eV of the Fermi level the density of states, per eV and atom and averaged over about 0.1 eV, is highest (0.87) at +0.40 eV. Within 1.5 eV of the Fermi level it is lowest (0.18) at −0.25 eV.", "The remaining notes are on the crystal's structure and ground state.", "The crystal lies 9 meV per atom above another structure of this formula, a measured one (COD 1538529) in space group Cmcm."]}, "run_times": {"this_property": ["Our DFT code, r²SCAN single point with density of states, 2 runs (8 atoms, 216 k-points, 1,408-point k-mesh for the density of states): 14 to 37 s each on 16 vCPUs.", "Of these, the runs added for the analysis of the shells (methods run: r²SCAN) used 9.9 vCPU-minutes.", "Of these, the runs added for the analysis of the Fermi level (methods run: r²SCAN) used 3.7 vCPU-minutes.", "A calculation may also rest on runs that weren't added for it."]}}